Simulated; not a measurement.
{"formula": "Eu3O4Br", "space_group": "Cmcm", "property": "band gap and magnetic moments under pressure", "method": {"name": "r²SCAN, from cells of slightly less and more volume with the shape and atoms relaxed, at 0 K", "program": "dft", "known_error": "In our tests of r²SCAN on nine mostly stiff crystals without moments, the gap's dE/d ln V was on average 1.0 eV from the measured one and its dE/dP 7 meV per GPa, though a soft crystal's error per GPa can be many times that, and those tests say nothing of a magnet's slopes."}, "notes": ["The remaining notes are on the crystal's structure and ground state.", "r²SCAN puts Eu's filled 4f levels too high, which narrows the gap of a compound of divalent Eu or closes it, and its volume can be 5% too small. It also binds trivalent Eu too weakly, by about 0.6 eV for each Eu atom beyond its usual error, in our test against measurement.", "Beside the open 4f shell of trivalent Ce, Eu or Yb, the gap in r²SCAN usually opens at the 4f levels, and was 4 to 8 times too narrow in our tests on five oxides.", "r²SCAN can choose the wrong magnetic order, or give one to a crystal that really has none."], "caution": "Some of these results are doubtful; see the notes after them.", "values": {"gap_slope_with_pressure_meV_per_GPa": 7.8, "gap_slope_with_log_volume_eV": -0.75, "least_direct_gap_slope_with_log_volume_eV": -0.75, "log_moment_slope_with_log_volume": 0.11, "hydrostatic_bulk_modulus_GPa": 97.1}, "structure": {"cell": {"a": 4.125, "b": 12.085, "c": 11.771}, "sites": [["Eu", "4c", 0, 0.3774, 0.25], ["Eu", "8f", 0, 0.322, 0.6001], ["O", "4c", 0, 0.5646, 0.25], ["O", "4c", 0, 0.8017, 0.25], ["O", "8f", 0, 0.2674, 0.0886], ["Br", "4a", 0, 0, 0]], "relaxed_in": "r²SCAN", "starting_structure": "a calculated one from the Materials Project"}, "ground_state": {"method": "r²SCAN", "program": "dft", "energy_above_hull_meV_per_atom": 8, "band_gap_eV": 0.06, "magnetic_order": "ferromagnetic", "kind_of_order_is_decided_in_this_method": false}, "notes_on_the_results": {"notes": ["With 1% less and more volume (steps of 0.01 in ln V), and the shape and atoms relaxed, in the same magnetic order, the pressure changes by +0.99 and −0.95 GPa, which is a bulk modulus of 97.1 GPa. Each 1% of volume changes a by 0.41%, b by 0.30% and c by 0.29%.", "The r²SCAN gap changes by +7 meV when squeezed and by −8 meV when stretched, so dE/d ln V is −0.75 eV and dE/dP is 7.8 meV per GPa.", "The gap stays direct, so the least direct gap has nearly the same slope.", "The integral of the spin density's size, which is 2.38 μB per atom, changes by −0.11% when squeezed and by +0.11% when stretched, so d ln m/d ln V is 0.11. The net moment doesn't change.", "A slope of under 1 eV in the volume is within the method's error, so even its sign is unsure.", "The remaining notes are on the crystal's structure and ground state.", "Its Eu has a moment of about 6 μB, which marks it as trivalent, or nearly so. The real trivalent ion has no moment in its ground state, since its orbital moment, which is left out here, cancels its spin. r²SCAN also puts its one empty majority-spin 4f level at or just above the Fermi level, which closes any real gap or makes it far too narrow.", "The magnetic order is undecided, since the lowest states are too close to rank with confidence."]}, "run_times": {"this_property": ["r²SCAN relaxation in a fixed cell, 6 runs (16 atoms, 288 k-points, spin-polarised): from 20 s (1 step) to 3.5 min (4 steps) on 16 vCPUs, summing to 8.0 min.", "r²SCAN single point with band energies, 3 runs (16 atoms, 288 k-points, bands at 147 k-points, spin-polarised): 24 to 28 s each on 16 vCPUs (AMD EPYC), summing to 77 s.", "Together these used 2.5 vCPU-hours."]}}